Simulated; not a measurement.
{"formula": "C15H10O2", "space_group": "P-1", "property": "Bader charges", "method": {"name": "r²SCAN+rVV10, with Bader's analysis of the density", "program": "our DFT code", "known_error": "In our tests on over 100 crystals, our DFT code's and VASP's mean charges of an element differed by 0.01 e in the median, and by about 0.3 e at most, in perchlorates, where our DFT code's match a calculation with all the electrons."}, "notes": ["Sites are numbered by element in the order of the structure's list, and are given only where an element's atoms differ by 0.05 e or more.", "A Bader charge is not an oxidation state: in a salt it's usually smaller, and in an alloy it also counts how the atoms share the space.", "Our own script averages the atoms' charges, and gives any maximum of the density on a bond between two like atoms of a non-metal or metalloid to those atoms.", "The remaining notes are on the crystal's structure and ground state.", "In a crystal of molecules, the gap in r²SCAN+rVV10 was typically 35 to 45% narrower than by G₀W₀ in our tests."], "structure": {"cell": {"a": 6.866, "b": 8.41, "c": 9.042, "alpha": 93.36, "beta": 92.9, "gamma": 98.24}, "sites": [["C", "2i", 0.0326, 0.4077, 0.169], ["C", "2i", 0.0254, 0.7213, 0.9335], ["C", "2i", 0.1046, 0.4977, 0.7815], ["C", "2i", 0.2224, 0.7593, 0.9899], ["C", "2i", 0.2534, 0.041, 0.7187], ["C", "2i", 0.2634, 0.8063, 0.5247], ["C", "2i", 0.2666, 0.8918, 0.1011], ["C", "2i", 0.3007, 0.5349, 0.835], ["C", "2i", 0.3417, 0.9155, 0.641], ["C", "2i", 0.34, 0.176, 0.3605], ["C", "2i", 0.3602, 0.6638, 0.9377], ["C", "2i", 0.3866, 0.7042, 0.4671], ["C", "2i", 0.4179, 0.2865, 0.4761], ["C", "2i", 0.4324, 0.9463, 0.1855], ["C", "2i", 0.4643, 0.075, 0.3012], ["H", "2i", 0.0829, 0.2082, 0.0243], ["H", "2i", 0.059, 0.3931, 0.7053], ["H", "2i", 0.1145, 0.806, 0.4785], ["H", "2i", 0.1865, 0.4363, 0.2075], ["H", "2i", 0.1438, 0.9544, 0.1267], ["H", "2i", 0.1869, 0.1661, 0.3211], ["H", "2i", 0.3328, 0.6184, 0.375], ["H", "2i", 0.3245, 0.3661, 0.5255], ["H", "2i", 0.4078, 0.4606, 0.7976], ["H", "2i", 0.513, 0.6909, 0.9783], ["O", "2i", 0.0928, 0.0826, 0.7052], ["O", "2i", 0.3951, 0.1205, 0.8234]], "relaxed_in": "r²SCAN+rVV10", "starting_structure": "a measured one from the Crystallography Open Database"}, "values": {"mean_charges_e": {"C": 0.11, "H": 0.06, "O": -1.18}, "charges_of_unlike_sites_e": {"C1": -0.03, "C2": -0.04, "C3": -0.04, "C4": 0.0, "C5": 1.54, "C6": 0.0, "C7": 0.04, "C8": -0.03, "C9": -0.01, "C10": 0.0, "C11": -0.04, "C12": -0.03, "C13": -0.04, "C14": 0.41, "C15": -0.01, "H1": 0.05, "H2": 0.06, "H3": 0.1, "H4": 0.03, "H5": 0.09, "H6": 0.09, "H7": 0.04, "H8": 0.06, "H9": 0.04, "H10": 0.07, "O1": -1.23, "O2": -1.14}, "mean_basin_volumes_Å3": {"C": 10.3, "H": 6.7, "O": 16.4}}, "ground_state": {"method": "r²SCAN+rVV10", "program": "our DFT code", "energy_above_hull_meV_per_atom": 204, "magnetic_order": "none"}, "notes_on_the_results": {"notes": ["The remaining notes are on the crystal's structure and ground state.", "Its volume ends 8% smaller than in the measured structure from which it began. The calculation leaves out thermal and zero-point expansion."]}, "run_times": {"this_property": ["Our DFT code, r²SCAN+rVV10 single point with Bader charges (54 atoms, 80 k-points): 58 s on 16 vCPUs (Intel Xeon)."]}}